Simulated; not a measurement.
{"formula": "ScNi4Ir", "space_group": "F-43m", "property": "electric field gradients and quadrupole couplings", "method": {"name": "r²SCAN", "program": "our DFT code", "known_error": "In our tests on 74 crystals, none a known magnet or with a U, 83 quadrupole couplings lay typically 10% from the measured ones, but small ones can be far off, and in four salts with nearly degenerate d orbitals Fe's Mössbauer splittings were mostly 1.6 to 3 times too large."}, "notes": ["The gradients are for atoms at rest. Vzz is the tensor's principal value of largest size. A coupling is the size of eQVzz/h, for the isotope's tabulated quadrupole moment Q (Stone, IAEA, INDC(NDS)-0833, 2021).", "Spin–orbit coupling is left out, which can move the gradients at and beside Ir. In our tests it moved some heavy elements' by next to nothing, and Bi's in Bi₂Se₃ by over half.", "The gradient at Ni is less sure than the known error says. In our repeats of gradients over 0.3 × 10²¹ V/m² that passed our other checks, our DFT code's and VASP's sizes differed by over a quarter at 17 of 48 sites of Ni and 12 of 44 of Ir, against 4% of all others.", "The gradients are those of the magnetic state, whose order, uneven filling of the orbitals or slight distortion can give a site a gradient or an asymmetry that the structure's symmetry forbids. Where it makes a site's atoms differ, the largest is given. An NQR line leaves out the hyperfine field of that order, which would split it.", "The remaining notes are on the crystal's structure and ground state.", "r²SCAN can give a metal moments that are too large, or that the real one lacks, and can choose the wrong order."], "values": {"sites": {"Sc": {"Vzz_1e21_V_per_m2": 0.0}, "Ni": {"Vzz_1e21_V_per_m2": 1.29, "asymmetry": 0.0, "Vzz_axis": "along ⟨111⟩", "isotope": "61Ni", "quadrupole_coupling_size_MHz": 5.04, "highest_NQR_line_MHz": 2.52}, "Ir": {"Vzz_1e21_V_per_m2": 0.0}}}, "structure": {"cell": {"a": 6.682}, "sites": [["Sc", "4a", 0, 0, 0], ["Ni", "16e", 0.6239, 0.6239, 0.6239], ["Ir", "4c", 0.25, 0.25, 0.25]], "relaxed_in": "r²SCAN", "starting_structure": "a calculated one from the Alexandria database"}, "ground_state": {"method": "r²SCAN", "program": "our DFT code", "energy_above_hull_meV_per_atom": 65, "magnetic_order": "ferromagnetic"}, "notes_on_the_results": {"notes": ["Among the atoms of Ni, Vzz lies along 4 different directions.", "By Löwdin's projections, Ni's d orbitals hold 8.81 electrons, and dxy + dx²−y² − (dxz + dyz)/2 − dz² is +0.11, with z along the axis of Vzz. These counts move charge from anions to cations, so they compare only between sites with like neighbours, and to about 0.03 electron. A positive imbalance makes Vzz more positive, but uneven p orbitals, which aren't counted, often outweigh it."]}, "run_times": {"this_property": ["Our DFT code, r²SCAN single point with electric field gradients, 2 runs (6 atoms, spin-polarised): 75 s (14×14×14 k-mesh) and 1.8 min (17×17×17 k-mesh) on 4 vCPUs (AMD EPYC).", "Our DFT code, r²SCAN single point (6 atoms, 12×12×12 k-mesh, spin-polarised): 55 s on 4 vCPUs (AMD EPYC).", "Together these used 16 vCPU-minutes."]}}